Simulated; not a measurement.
{"material": "amorphous SiO₂/largely crystalline HfO₂ with an oxide layer of 75% Ta and 25% Al", "family": "dipole layers between amorphous silica and largely crystalline hafnia", "design": {"dopant": "Al", "codopant": "Ta", "share": 75}, "added_cations_1e14_per_cm2": {"Al": 1.81, "Ta": 5.44}, "method": "Learned potentials made this structure. NEP89 quenched the two films, and PET-MAD relaxed them, and then, with every mass set to 25 u, melted the middle of the stack at 5000 K, held it at 3200 K for 4.5 ps, cooled it to 1400 K in 9 ps and then to 100 K, and relaxed it. r²SCAN at 500 eV (PAW, Γ point, dipole correction) then relaxed it for up to 12 steps, towards 0.12 eV/Å. Atoms tagged 0 stayed where the potentials put them, and those tagged 2 moved as one body. The undoped stacks' and crystalline oxides' values were calculated beforehand in the DFT code, with the same PAW files. A threshold shift is the vacuum step of a blank, which is the same stack with a layer of HfO₂, less this stack's.", "check_against_measurements": "This method missed its check: for six elements, differences between mean shifts were 0.32 V off, where 0.25 was allowed and predicting no change gives 0.44. That supports a large change's direction, and not its size. The other quantities are unchecked. Measured with Al alone, in other stacks: +40 mV for each 10¹⁴/cm² (Suarez-Segovia et al., IEEE Electron Device Letters), and +0.12 V for 0.56 nm of its oxide (Zheng et al., IEEE Transactions on Electron Devices, 2022).", "limits": "There is no silicon channel, gate metal or fixed charge, and the layer was put at the interface by hand. The potentials have no explicit long-range electrostatics. PET-MAD's energies favour large dipoles more than r²SCAN's do, so it probably exaggerates differences between layers. The slab's free faces can set its gap. The melt's height is fixed by an assumed volume for each oxide, which the added thickness mostly repeats.", "note": "This is one small glass. Its step scatters from glass to glass by 0.6 to 1.2 V, depending on the layer, so only the mean of many is a prediction. A state's shares are as the DFT code divides it among the atoms, and another division would give other shares.", "zero_of_the_shifts": "The blank only adds HfO₂ to HfO₂, which should shift nothing, yet its vacuum step lies 0.26 ± 0.05 V from that of the stack with no layer, for an unknown cause. So the zero of these shifts is unsure by about that much, and those from the blank were mostly more negative than the measured ones.", "threshold_shift_of_all_cells_V": {"mean": 0.017, "standard_error": 0.079, "cells": 126, "mean_from_the_stack_with_no_layer": 0.278}, "r2SCAN": {"vacuum_step_hafnia_less_silica_eV": -2.262, "slab_gap_eV": 4.214, "highest_filled_state_shares": {"O": 0.97, "Si": 0.03, "Hf": 0.0, "Ta": 0.0, "Al": 0.0}, "lowest_empty_state_shares": {"O": 0.34, "Si": 0.0, "Hf": 0.09, "Ta": 0.57, "Al": 0.0}, "threshold_shift_V": 0.737, "largest_force_left_eV_per_angstrom": 0.107, "dopants": {"Al": {"effective_coordination_number": 3.88, "oxygen_bond_angstrom": 1.767, "share_of_its_oxygens_on_Si": 0.38, "share_of_its_oxygens_on_Hf": 0.25}, "Ta": {"effective_coordination_number": 4.88, "oxygen_bond_angstrom": 1.939, "share_of_its_oxygens_on_Si": 0.12, "share_of_its_oxygens_on_Hf": 0.52}}, "Si_O_Si_bridges": 45, "oxygens_on_one_Si": 6, "O_O_bonds": 0}, "structure_from_the_learned_potentials": {"cell_angstrom": [10.5, 10.5, 30.0], "elements": "O Si Si O O O Si O O O O Si O Si Si O Si Si O O O Si Si O O O O O O O O O Si O O O Si Si O O O Si O O O O Si O Si O Si O O O O Si O O Si Si O O Si Si O O Si O Si O O O Hf O O Hf O O Hf O O O Hf Hf Hf O O Hf O O Hf O O Hf O O O Hf O O O O O O Hf Hf O O O O O O O O O O O Hf Hf O O O O O O Hf Hf O O Hf O O Hf Hf Hf O O O O Hf O Hf Hf Hf O O O Ta O Ta O O O O O O O Al O Ta O O O O O Ta Al O Ta Ta", "tags": "11011110011110101111101110110111100101000000001100000110011111001001000012212211222112212211122211111112211121121222122111212212221122222111122111111111111111111111111111", "positions_angstrom": [[1.387, 2.434, 9.871], [1.631, 8.07, 9.654], [0.545, 3.571, 9.097], [10.271, 1.466, 13.34], [10.456, 4.488, 10.266], [8.622, 2.506, 11.506], [4.768, 2.037, 12.34], [4.433, 6.752, 5.51], [5.133, 9.379, 6.006], [8.054, 9.295, 10.416], [4.846, 5.493, 9.745], [9.687, 5.665, 11.025], [8.025, 0.232, 12.627], [8.955, 9.348, 7.146], [5.114, 8.531, 13.523], [5.259, 4.156, 5.566], [10.464, 7.723, 12.866], [7.784, 9.239, 12.036], [1.138, 8.842, 12.903], [3.666, 1.403, 9.424], [8.72, 5.215, 12.214], [8.358, 6.497, 8.4], [2.428, 9.495, 12.103], [6.106, 2.929, 12.159], [3.461, 2.759, 11.64], [4.256, 7.725, 7.947], [8.887, 6.527, 9.913], [0.348, 6.574, 11.767], [6.817, 6.023, 8.324], [2.166, 8.143, 15.823], [8.982, 8.299, 12.593], [6.313, 8.747, 12.43], [5.219, 0.94, 9.654], [9.848, 2.943, 8.123], [9.446, 10.3, 8.36], [3.733, 9.228, 13.019], [4.066, 5.213, 5.944], [2.628, 1.763, 10.647], [5.896, 3.523, 7.976], [5.955, 1.586, 6.051], [10.474, 4.151, 5.833], [6.244, 3.152, 6.43], [1.408, 8.662, 8.184], [2.59, 8.597, 5.943], [10.284, 9.016, 6.221], [8.441, 7.936, 7.72], [7.16, 2.818, 10.942], [10.017, 0.432, 10.892], [6.064, 0.06, 6.664], [7.864, 3.404, 6.244], [1.165, 8.214, 6.65], [2.559, 4.74, 5.496], [1.379, 4.453, 8.0], [6.627, 1.75, 9.821], [2.19, 0.539, 11.65], [1.242, 4.994, 6.448], [0.971, 6.608, 6.479], [2.401, 6.623, 9.428], [9.275, 1.164, 12.138], [9.551, 9.751, 9.901], [5.026, 0.685, 11.36], [7.166, 4.222, 10.15], [9.262, 3.897, 6.908], [3.867, 6.323, 8.737], [2.664, 8.747, 10.685], [5.434, 0.229, 8.164], [4.122, 8.143, 6.349], [0.127, 8.54, 10.17], [6.134, 4.733, 9.038], [9.126, 5.378, 7.55], [7.634, 10.082, 6.507], [3.843, 5.244, 7.543], [3.652, 2.2, 18.952], [5.545, 7.654, 22.687], [5.544, 10.377, 22.494], [0.313, 2.073, 18.733], [9.044, 7.654, 22.686], [7.296, 5.168, 24.448], [0.003, 7.553, 19.141], [7.128, 3.785, 20.254], [9.047, 10.377, 22.494], [0.294, 2.727, 24.498], [9.045, 3.875, 24.075], [8.82, 4.804, 20.404], [5.44, 10.398, 20.32], [3.794, 5.168, 24.448], [9.043, 2.403, 22.686], [4.1, 7.625, 18.956], [3.794, 7.976, 24.5], [7.294, 2.726, 24.504], [9.122, 10.29, 20.43], [0.344, 0.982, 20.758], [2.464, 4.928, 15.473], [9.046, 9.124, 24.077], [0.295, 7.976, 24.5], [0.296, 10.419, 24.451], [1.924, 2.484, 14.733], [2.235, 5.009, 20.303], [8.912, 1.354, 15.669], [5.607, 6.194, 18.843], [7.266, 6.338, 20.863], [0.568, 10.46, 16.385], [5.24, 1.063, 18.762], [0.294, 5.169, 24.448], [2.045, 3.874, 24.075], [5.74, 6.281, 15.457], [3.778, 6.315, 20.814], [9.707, 3.264, 19.74], [7.294, 10.417, 24.451], [3.67, 1.071, 20.834], [5.97, 8.676, 19.446], [9.046, 5.128, 22.491], [4.066, 3.813, 20.109], [2.046, 10.377, 22.494], [5.545, 5.128, 22.492], [5.545, 2.403, 22.688], [0.408, 8.92, 20.613], [5.545, 3.875, 24.075], [7.294, 6.539, 22.975], [1.766, 8.645, 18.52], [7.311, 0.633, 20.821], [0.404, 6.059, 20.638], [2.045, 2.402, 22.686], [8.976, 6.042, 18.832], [3.795, 2.727, 24.501], [3.794, 1.288, 22.976], [5.638, 4.988, 20.441], [7.295, 7.976, 24.502], [2.044, 5.128, 22.492], [2.045, 9.124, 24.076], [2.131, 0.731, 18.589], [8.672, 8.426, 20.016], [0.294, 6.538, 22.974], [5.546, 9.124, 24.077], [0.293, 1.288, 22.975], [2.044, 7.654, 22.684], [3.795, 10.418, 24.452], [9.184, 8.439, 17.676], [6.906, 10.307, 16.876], [2.023, 10.067, 20.351], [2.374, 6.111, 18.557], [7.294, 1.288, 22.977], [3.794, 6.539, 22.974], [7.365, 7.356, 18.892], [9.888, 3.963, 14.567], [3.718, 9.017, 20.422], [5.022, 6.923, 13.761], [2.234, 9.797, 16.849], [5.526, 9.021, 15.007], [0.06, 2.347, 15.062], [3.589, 0.318, 16.037], [4.491, 2.026, 13.942], [8.909, 8.937, 15.28], [0.301, 2.755, 16.928], [3.773, 2.854, 17.039], [5.101, 4.455, 15.18], [9.338, 0.517, 18.492], [5.178, 9.98, 16.431], [4.178, 9.1, 17.621], [2.236, 6.387, 16.56], [4.149, 6.642, 16.748], [1.82, 3.288, 19.378], [10.182, 6.801, 14.246], [0.232, 6.603, 16.905], [7.179, 7.174, 16.848], [8.746, 10.348, 16.688], [9.108, 5.318, 13.861], [7.894, 5.959, 14.966], [9.047, 7.264, 16.034], [3.626, 3.209, 15.252]]}, "structure_after_r2SCAN": {"cell_angstrom": [10.5, 10.5, 30.0], "elements": "O Si Si O O O Si O O O O Si O Si Si O Si Si O O O Si Si O O O O O O O O O Si O O O Si Si O O O Si O O O O Si O Si O Si O O O O Si O O Si Si O O Si Si O O Si O Si O O O Hf O O Hf O O Hf O O O Hf Hf Hf O O Hf O O Hf O O Hf O O O Hf O O O O O O Hf Hf O O O O O O O O O O O Hf Hf O O O O O O Hf Hf O O Hf O O Hf Hf Hf O O O O Hf O Hf Hf Hf O O O Ta O Ta O O O O O O O Al O Ta O O O O O Ta Al O Ta Ta", "tags": "11011110011110101111101110110111100101000000001100000110011111001001000012212211222112212211122211111112211121121222122111212212221122222111122111111111111111111111111111", "positions_angstrom": [[1.406, 2.45, 9.88], [1.651, 8.076, 9.65], [0.545, 3.571, 9.097], [10.341, 1.52, 13.301], [10.476, 4.491, 10.263], [8.658, 2.518, 11.48], [4.813, 2.035, 12.306], [4.433, 6.752, 5.51], [5.133, 9.379, 6.006], [8.083, 9.321, 10.427], [4.846, 5.488, 9.746], [9.722, 5.686, 10.994], [8.104, 0.241, 12.646], [8.955, 9.348, 7.146], [5.143, 8.474, 13.482], [5.259, 4.156, 5.566], [10.517, 7.735, 12.822], [7.838, 9.258, 12.043], [1.185, 8.855, 12.883], [3.706, 1.462, 9.42], [8.754, 5.224, 12.171], [8.358, 6.497, 8.4], [2.48, 9.504, 12.083], [6.143, 2.932, 12.126], [3.495, 2.77, 11.649], [4.256, 7.725, 7.947], [8.921, 6.555, 9.898], [0.397, 6.585, 11.73], [6.817, 6.023, 8.324], [2.272, 8.102, 15.71], [9.029, 8.296, 12.577], [6.371, 8.772, 12.453], [5.247, 0.961, 9.632], [9.848, 2.943, 8.123], [9.446, 10.3, 8.36], [3.784, 9.229, 13.01], [4.066, 5.213, 5.944], [2.657, 1.789, 10.641], [5.896, 3.523, 7.976], [5.955, 1.586, 6.051], [10.474, 4.151, 5.833], [6.244, 3.152, 6.43], [1.408, 8.662, 8.184], [2.59, 8.597, 5.943], [10.284, 9.016, 6.221], [8.441, 7.936, 7.72], [7.199, 2.825, 10.91], [10.06, 0.451, 10.876], [6.064, 0.06, 6.664], [7.864, 3.404, 6.244], [1.165, 8.214, 6.65], [2.559, 4.74, 5.496], [1.379, 4.453, 8.0], [6.667, 1.751, 9.798], [2.243, 0.547, 11.636], [1.242, 4.994, 6.448], [0.971, 6.608, 6.479], [2.403, 6.623, 9.43], [9.326, 1.19, 12.117], [9.578, 9.765, 9.897], [5.066, 0.689, 11.331], [7.19, 4.231, 10.133], [9.262, 3.897, 6.908], [3.867, 6.323, 8.737], [2.702, 8.752, 10.668], [5.434, 0.229, 8.164], [4.122, 8.143, 6.349], [0.156, 8.563, 10.179], [6.134, 4.733, 9.038], [9.126, 5.378, 7.55], [7.634, 10.082, 6.507], [3.843, 5.244, 7.543], [3.791, 2.071, 18.849], [5.678, 7.448, 22.581], [5.677, 10.171, 22.388], [0.447, 1.953, 18.66], [9.178, 7.447, 22.58], [7.43, 4.961, 24.343], [0.145, 7.395, 19.034], [7.278, 3.651, 20.07], [9.18, 10.171, 22.388], [0.427, 2.52, 24.393], [9.178, 3.668, 23.97], [8.963, 4.663, 20.293], [5.561, 10.252, 20.208], [3.927, 4.962, 24.343], [9.176, 2.197, 22.58], [4.252, 7.476, 18.837], [3.927, 7.77, 24.395], [7.427, 2.52, 24.398], [9.259, 10.129, 20.326], [0.489, 0.811, 20.666], [2.561, 4.939, 15.36], [9.179, 8.917, 23.971], [0.428, 7.77, 24.394], [0.429, 10.212, 24.345], [1.997, 2.485, 14.763], [2.35, 4.872, 20.192], [8.998, 1.333, 15.615], [5.753, 6.048, 18.738], [7.391, 6.178, 20.773], [0.661, 10.421, 16.335], [5.361, 0.907, 18.641], [0.427, 4.962, 24.343], [2.178, 3.667, 23.969], [5.808, 6.321, 15.37], [3.914, 6.151, 20.698], [9.931, 3.122, 19.787], [7.428, 10.21, 24.345], [3.804, 0.917, 20.727], [6.094, 8.54, 19.324], [9.18, 4.921, 22.385], [4.2, 3.666, 20.007], [2.179, 10.17, 22.388], [5.678, 4.922, 22.387], [5.678, 2.197, 22.582], [0.542, 8.766, 20.506], [5.678, 3.668, 23.97], [7.427, 6.333, 22.869], [1.852, 8.566, 18.392], [7.435, 0.457, 20.729], [0.518, 5.92, 20.575], [2.178, 2.196, 22.58], [9.112, 5.903, 18.721], [3.928, 2.521, 24.396], [3.928, 1.081, 22.871], [5.78, 4.827, 20.322], [7.428, 7.769, 24.397], [2.177, 4.921, 22.386], [2.178, 8.917, 23.97], [2.253, 0.632, 18.494], [8.808, 8.266, 19.953], [0.427, 6.332, 22.868], [5.679, 8.918, 23.971], [0.426, 1.082, 22.87], [2.178, 7.448, 22.578], [3.928, 10.211, 24.346], [9.275, 8.369, 17.617], [7.012, 10.252, 16.767], [2.154, 9.912, 20.239], [2.377, 6.029, 18.486], [7.427, 1.082, 22.871], [3.927, 6.333, 22.869], [7.503, 7.22, 18.823], [9.955, 4.01, 14.554], [3.839, 8.862, 20.321], [5.038, 6.86, 13.646], [2.337, 9.739, 16.765], [5.557, 8.82, 15.027], [0.122, 2.386, 15.024], [3.714, 0.248, 15.974], [4.561, 2.006, 13.913], [8.983, 8.92, 15.212], [0.31, 2.75, 16.908], [3.898, 2.82, 16.972], [5.183, 4.482, 15.143], [9.425, 0.446, 18.428], [5.278, 9.903, 16.405], [4.259, 9.036, 17.583], [2.305, 6.362, 16.472], [4.216, 6.592, 16.748], [1.972, 3.165, 19.252], [10.246, 6.798, 14.197], [0.313, 6.572, 16.824], [7.268, 7.139, 16.787], [8.853, 10.315, 16.616], [9.158, 5.326, 13.802], [7.929, 5.983, 14.866], [9.118, 7.243, 15.958], [3.731, 3.218, 15.194]]}, "run_times": ["melt and quench of 2 cells with the learned potential PET-MAD, 64 runs (170 atoms): 2,696 to 5,265 s each on 4 vCPUs (AMD EPYC, Intel Xeon).", "r²SCAN relaxation, 128 runs (170 atoms): 122 to 1,030 s each on 16 vCPUs (AMD EPYC, Intel Xeon).", "HSE06 single point, 4 runs (170 atoms): 577 to 1,175 s each on 16 vCPUs (Intel Xeon)."]}